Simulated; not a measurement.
{"formula": "Sr2Ca3Ga2", "space_group": "C2/m", "property": "relaxed structure and formation energy", "method": {"name": "r²SCAN", "program": "dft", "known_error": "On alloys and other crystals with few anions or none in our tests, it missed measured formation enthalpies by 0.05 eV per atom and volumes by 1.5% on average. Its competing phases and elements may have used any of our builds. Put on one zero, their energies agreed within 0.13 meV per atom in nine of ten, but about one magnetic run in fifty ended in another state."}, "notes": ["A learned potential took the relaxation's first steps, and DFT finished it. No distortion of lower symmetry was looked for, except any that an order of spins or orbitals brings, so the crystal may be unstable against one.", "The hull is built from a list of measured and predicted phases of these elements, in the same method. Most of those were relaxed by a learned potential and then loosely by DFT, which in a few left the potential's cell as it was.", "The states at the Fermi level are averaged over about 0.1 eV.", "A label such as Ca1 counts that element's sites, in the structure's order.", "The formation energy is relative to fcc Sr (ferromagnetic in r²SCAN, unlike the real metal; the moments lower that metal by about 8 meV per Sr atom), fcc Ca and α-Ga.", "Our list of phases has no other structure of this formula, so none was compared."], "caution": "Some of these results are doubtful; see the notes after them.", "values": {"formation_energy_eV_per_atom": -0.288, "energy_above_hull_meV_per_atom": 50, "cohesive_energy_eV_per_atom": 2.5, "band_gap_eV": 0.0, "states_at_fermi_level_per_eV_per_atom": 0.83, "unenhanced_sommerfeld_coefficient_mJ_per_K2_per_mol_of_atoms": 1.95, "density_g_per_cm3": 2.89, "volume_Å3_per_atom": 35.68, "magnetic_order": "ferrimagnetic", "kind_of_order_is_decided_in_this_method": true, "net_moment_μB_per_formula_unit": 0.02, "dimensions_of_bonding": 3, "is_polar": false, "nearest_neighbours_Å": {"Ca–Ga": 3.15, "Sr–Ga": 3.25}, "neighbours": {"Sr": "3 Ga (2 at 3.25 and 1 at 3.85 Å, the nearest two 80° apart), 7 Ca at 3.93 to 4.26 Å and 4 Sr (2 at 4.07 and 2 at 4.21 Å)", "Ca1": "4 Ga at 3.19 Å, 2 Ca at 3.79 Å and 4 Sr at 3.93 Å", "Ca2": "3 Ga (2 at 3.15 and 1 at 3.34 Å), 6 Ca at 3.68 to 4.21 Å and 4 Sr (2 at 4.05 and 2 at 4.18 Å)", "Ga": "5 Ca (2 at 3.15, 2 at 3.19 and 1 at 3.34 Å) and 3 Sr (2 at 3.25 and 1 at 3.85 Å)"}, "lowest_mixture_of_other_formulas": [{"formula": "Ca28Ga11", "space_group": "Imm2", "share_of_atoms": 0.597, "formation_energy_eV_per_atom": -0.362, "structure_is_from": "the Materials Project"}, {"formula": "Sr8Ga7", "space_group": "P2_13", "share_of_atoms": 0.252, "formation_energy_eV_per_atom": -0.481, "structure_is_from": "the Materials Project"}, {"formula": "Sr", "share_of_atoms": 0.152}], "energy_above_that_mixture_meV_per_atom": 50}, "structure": {"cell": {"a": 13.603, "b": 4.206, "c": 9.568, "beta": 114.15}, "sites": [["Sr", "4i", 0.3432, 0, 0.1904], ["Ca", "2a", 0, 0, 0], ["Ca", "4i", 0.1286, 0, 0.4336], ["Ga", "4i", 0.3303, 0, 0.7812]], "relaxed_in": "r²SCAN", "before_relaxation": {"source": "a calculated one from the Alexandria database", "space_group": "C2/m", "cell": {"a": 13.605, "b": 4.157, "c": 9.714, "beta": 114.23}, "sites": [["Sr", "4i", 0.3433, 0, 0.1909], ["Ca", "2a", 0, 0, 0], ["Ca", "4i", 0.1277, 0, 0.4362], ["Ga", "4i", 0.3319, 0, 0.7791]]}}, "notes_on_the_results": {"notes": ["DFT often gives a metal weak moments that the real one lacks, so this one's may not be real."]}, "run_times": {"relaxation_and_ground_state": ["The learned potential PET-MAD, first guess at the structure, which DFT may not use (7 atoms): 13 s on 4 vCPUs (AMD EPYC).", "r²SCAN single point, 4 runs (7 atoms): from 7 s (144 k-points, light settings) to 35 s (144 k-points, spin-polarised, light settings) on 4 vCPUs (AMD EPYC), summing to 86 s.", "r²SCAN relaxation, 4 runs (7 atoms): from 15 s (144 k-points, 7 steps) to 57 s (432 k-points, spin-polarised, 6 steps) on 16 vCPUs (AMD EPYC), summing to 2.0 min.", "r²SCAN single point with band energies (7 atoms, 432 k-points, bands at 239 k-points, spin-polarised): 46 s on 16 vCPUs (AMD EPYC).", "Together these used 51 vCPU-minutes."]}}